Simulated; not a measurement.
{"formula": "MgBe2Se3", "space_group": "Cc", "property": "elastic stiffness", "method": {"name": "r²SCAN, from the stresses under strains of about 1% with the atoms relaxed, at 0 K", "program": "dft", "known_error": "In our tests of r²SCAN on semiconductors and insulators without moments, the bulk modulus was typically 6% from the measured one (167 crystals), and the shear modulus 4%, mostly too high (57)."}, "notes": ["The constants are the independent ones, in Voigt's notation, with x along a and y in the plane of a and b.", "The first three moduli are a polycrystal's, as Hill's means of Reuss's and Voigt's bounds, and they give the sound speeds and the Debye temperature. The hydrostatic bulk modulus is a single crystal's, in the limit of zero pressure. The minimum conductivity is Cahill's estimate of what vibrations alone would carry in the same solid fully disordered, at high temperature, and isn't the crystal's.", "An elastically stable crystal can still have unstable vibrations.", "The remaining notes are on the crystal's structure and ground state.", "The gap in r²SCAN is typically 20 to 30% too narrow, by our tests."], "values": {"bulk_modulus_GPa": 67.1, "shear_modulus_GPa": 35.7, "young_modulus_GPa": 90.9, "poisson_ratio": 0.27, "elastically_stable": true, "elastic_constants_GPa": {"C11": 123, "C12": 46.8, "C13": 33.3, "C22": 125, "C23": 37.5, "C33": 122, "C44": 35.1, "C55": 29.6, "C66": 38.9, "C15": 12.2, "C25": -9.3, "C35": -0.5, "C46": -10.7}, "density_g_per_cm3": 3.88, "hydrostatic_bulk_modulus_GPa": 67.0, "bulk_modulus_bounds_GPa": [67.0, 67.2], "shear_modulus_bounds_GPa": [33.8, 37.5], "universal_anisotropy_index": 0.55, "bulk_over_shear_modulus": 1.88, "young_moduli_along_x_y_z_GPa": [93.8, 95.5, 107], "linear_compressibilities_along_x_y_z_per_TPa": [5.03, 4.44, 5.46], "longitudinal_sound_speed_km_per_s": 5.44, "transverse_sound_speed_km_per_s": 3.03, "mean_sound_speed_km_per_s": 3.38, "debye_temperature_K": 371, "minimum_lattice_thermal_conductivity_W_per_m_K": 0.87}, "structure": {"cell": {"a": 6.624, "b": 11.589, "c": 6.565, "beta": 108.44}, "sites": [["Mg", "4a", 0, 0.0877, 0], ["Be", "4a", 0.0024, 0.4167, 0.9946], ["Be", "4a", 0.4961, 0.2431, 0.9937], ["Se", "4a", 0.3549, 0.3986, 0.0964], ["Se", "4a", 0.3594, 0.2315, 0.6274], ["Se", "4a", 0.4054, 0.0803, 0.1305]], "relaxed_in": "r²SCAN", "starting_structure": "a calculated one from the Alexandria database"}, "ground_state": {"method": "r²SCAN", "program": "dft", "energy_above_hull_meV_per_atom": 51, "magnetic_order": "none"}, "run_times": {"this_property": ["r²SCAN relaxation in a fixed cell for the elastic constants, 8 runs (12 atoms, 100 k-points): from 23 s (1 step) to 98 s (3 steps) on 4 vCPUs, summing to 8.0 min.", "r²SCAN relaxation in a fixed cell for the elastic constants (12 atoms, 100 k-points, 4 steps): 4 s on one H100 GPU.", "Together these used 32 vCPU-minutes and 4 s of an H100."]}}